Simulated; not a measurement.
{"formula": "BaPd4Sn12", "space_group": "Im-3", "property": "Mössbauer parameters", "of": {"nucleus": "119Sn"}, "method": {"name": "r²SCAN", "program": "dft", "known_error": "In our tests its isomer shifts missed 27 measured ones by 0.12 mm/s on average, and its splittings were typically a quarter off, and too large for tin(II)."}, "notes": ["The parameters are for atoms at rest. Velocities are for the γ ray of 23.87 keV. The splitting has the sign of eQVzz, for the excited level's tabulated quadrupole moment Q of −132 mb (Stone, IAEA, INDC(NDS)-0833, 2021).", "The isomer shift is against CaSnO₃ or SnO₂, from the density at the nucleus by a straight line that is fitted to the measured shifts of 27 sites. How well it ranks similar crystals hasn't been tested.", "Spin–orbit coupling is left out, which can move the gradients at and beside Sn. In our tests it moved some heavy elements' by next to nothing, and Bi's in Bi₂Se₃ by over half.", "The remaining notes are on the crystal's structure and ground state.", "r²SCAN puts grey tin, the reference for Sn, about 0.1 eV per atom too far below white tin, the metal (against the real difference in Mehl et al., arXiv:2010.07168). So a metal's formation energy can be about 0.1 eV too high for each Sn atom, as our fit to measured intermetallics also finds, with a wide scatter. That changes its energy above the hull only where elemental Sn is a competing phase."], "structure": {"cell": {"a": 9.511}, "sites": [["Ba", "2a", 0, 0, 0], ["Pd", "8c", 0.25, 0.25, 0.25], ["Sn", "24g", 0, 0.1614, 0.347]], "relaxed_in": "r²SCAN", "starting_structure": "a calculated one from the Alexandria database"}, "values": {"sites": {"Sn": {"isomer_shift_mm_per_s": 2.27, "quadrupole_splitting_mm_per_s": -0.9, "Vzz_1e21_V_per_m2": 10.8, "asymmetry": 0.26, "Vzz_axis": "along ⟨100⟩"}}}, "ground_state": {"method": "r²SCAN", "program": "dft", "energy_above_hull_meV_per_atom": 30, "magnetic_order": "none"}, "notes_on_the_results": {"notes": ["By Löwdin's projections, Sn's valence shell holds 1.50 s and 2.50 p electrons, of which the p orbital along the axis of Vzz holds 0.76 electrons, and the two across it 0.87 each on average. These counts move charge from anions to cations, so they compare only between sites with like neighbours, and to about 0.03 electron. In our tests an imbalance of under 0.2 electron followed the gradient poorly. In a few test crystals an s electron was worth about +3.6 mm/s of shift, and a p electron −0.4."]}, "run_times": {"this_property": ["r²SCAN single point with electric field gradients (17 atoms, 8×8×8 k-mesh): 28 s on 16 vCPUs (Intel Xeon).", "r²SCAN single point with electric field gradients (17 atoms, 6×6×6 k-mesh): 60 s on 4 vCPUs (Intel Xeon).", "r²SCAN single point (17 atoms, 6×6×6 k-mesh): 55 s on 4 vCPUs (Intel Xeon).", "Together these used 15 vCPU-minutes."]}}